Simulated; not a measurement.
{"property": "capture of carriers at a defect's level", "host": "4H-SiC", "formula": "SiC", "space_group": "P6_3mc", "defect": "Be on a site of Si", "symbol": "Be_Si", "level": "(-1/-2)", "lies_on": "the hexagonal site of Si", "series": ["Capture at the levels of Be_Si in 4H-SiC", "Capture at the (-1/-2) level of Be_Si in 4H-SiC, alone and with a neighbouring defect", "Capture at the (-1/-2) level of defects on a site of Si in 4H-SiC", "Capture at the (-1/-2) level of Be on a group-IV site, in several hosts"], "method": "Every value is calculated by DFT, and not measured, in our plane-wave PAW DFT code. Each is under its method's name: the screened hybrid HSE06; DD-r²SCAN, which is r²SCAN with a share of 1/ε∞ = 0.151 of unscreened exact exchange; the middle-range hybrid HISS; or plain r²SCAN, whose gap is too narrow. The cell has 160 sites, on r²SCAN's lattice, with a shifted 2×2×2 k-mesh and smooth cutoffs centred on 390 eV (HSE06, DD-r²SCAN, HISS and r²SCAN). Each charge's start came from a search of many sites, shapes and spins in r²SCAN and HSE06, on an earlier build. HSE06 relaxed those starts. To find two states that a downhill path joins, one charge's structure is then given the other charge and relaxed. Each method relaxed both states at those spins, and followed each along the line through the minima, with closed shells kept unpolarised. Lower electronic states were searched for at both minima's structures, and not at the other points. The points take a looser SCF tolerance than the default, which moved a test's energy by under 0.2 meV. Where the carrier leaves its orbital on the defect, the difference of the two curves is extended as a straight line. Levels have Kumagai and Oba's correction (Phys. Rev. B 89, 195205), and count from that method's own band edges. The ions beyond the cell are added, as a second vibration that a point charge displaces, to the relaxation energies, Huang–Rhys factors, light, barriers and cross-sections. Cross-sections follow Alkauskas, Yan and Van de Walle (Phys. Rev. B 90, 075202), on each method's anharmonic curves. All take HSE06's electron–phonon coupling with the bands within 26 meV of the edge, uncorrected for the cell's charge, and a point charge's Sommerfeld factor at HSE06's harmonic mean mass. That analysis is by our own code. There is no spin–orbit coupling, dispersion term, vibrational entropy or narrowing of the gap by vibrations.", "lab_check": {"result": "This kind missed most of the marks that were set before it was compared with measurements. Only its levels passed. The figures are HSE06's, mostly for Si, Ge and GaN, and no gate oxide or silicon nitride was checked.", "levels": "Passed in HSE06 and DD-r²SCAN, and missed in the other two. 55 of 57 were found, and missed by 0.13 eV on average (10% of the gap), and by up to 0.67. DD-r²SCAN's missed by 0.13, HISS's by 0.18 and r²SCAN's by 0.28. Differences within a host missed by 0.14 eV, which is 90% of their mean size, though those over 0.2 eV had the right sign in 93% of pairs. The only three in oxides (Ga₂O₃ and ZnO) were all about 0.4 eV too shallow (34 to 71% of their depth). HSE06's gaps of GaN and AlN are 8% too narrow, and the other hybrids' 5 to 16% too wide. Oxides' gaps may be further off.", "relaxation_energies": "Missed. 20 were too large by 0.17 eV on average (53% of the measured mean), as an offset and not a factor, and the other hybrids' were larger still. In GaN about 0.07 eV of that comes from how the measured ones are defined. Changes within a host were good to 28%, and those over 0.1 eV had the right sign in 96% of pairs. Ten phonon energies were 37% too low, largely as they leave out the ions beyond the cell.", "light": "Missed. All 16 energies were too low, by 0.45 eV on average (17%; DD-r²SCAN's missed by 12% and HISS's by 11%) and by up to 1.3 in ZnO, though changes over 0.2 eV within a host all had the right sign. Ten widths in GaN were within 11% on average, but their order was unreliable.", "cross_sections": "Missed badly. 30 of 44 got a value. The 16 that release under three times their relaxation energy were off by a median factor of 10, and by up to 10⁵. The other 14 were off by a median factor of about 6,000, and by up to 10¹⁰ or more, nearly all too low, as were all 7 at attractive centres.", "barriers": "Missed. The cross-sections' own had a value for only 11, which missed by 0.02 eV on average, or as much as their size. Of the 16 classical barriers on the curves, 8 were under 0.1 eV, and the rest were 0.12 to 2.3 eV. So a high barrier or a small cross-section here doesn't show that the real capture is slow."}, "known_error": "A random sample, of 69 levels of 25 defects, was repeated in HSE06 in a cell about twice as large, at one k-point. In gaps over 2 eV the levels moved by 0.3% of the gap on average, the relaxation energies by 1.5% of their mean and the barriers by 5% of theirs. In narrower gaps those were 1.3%, 7% and 27%, the last mostly in a few cases. Cross-sections typically moved under twofold, but at worst by over 10⁵ (in Ge). By the later, fuller set of those repeats, about one in nine distances between the minima, and one in seven Huang–Rhys factors, moved by 10% or more. Searching 26 crossings in all coordinates changed their barriers by about 20% of their mean, and lowered 5 by over 0.1 eV. In a small cell, VASP's HSE06 repeated 172 sums of the two relaxation energies to 0.3% of their mean in the wider gaps, and to 0.5% in the narrower. In one more it ended in another electronic state, and was 55% higher. A barrier that rests on an extended curve is rough. Searching 61 defects again, with three times the random moves, found a lower state at 7 of their 183 stable charges (4%).", "definitions": "Q is the mass-weighted distance along the straight line from the higher charge's minimum (x = 0) to the lower's (x = 1). A charge's relaxation energy is its energy at the other's structure above its own minimum. Its phonon energy is from the cell's curvature along Q about that minimum, and its Huang–Rhys factor counts the phonons in its relaxation. A barrier on the curves is the least classical energy at which the two states meet, with the carrier at its band's edge. Tunnelling or a crossing off the line can make a real activation energy far lower, and a repulsive centre's field adds to it. Marcus's is (released − λ)²/4λ, for the mean relaxation energy λ, where the two are within twofold. A capture is inverted if it releases more than the final charge's relaxation energy. Light's energies are vertical ones, between the level and that band's edge. They're given where they lie in the gap and both charges keep the carrier on the defect, and don't show that it glows. A width is at half height, for a Gaussian. It takes one vibration along the line for all those in the cell, and so is narrower than they would give wherever soft and stiff ones both take part. A cross-section is for direct capture by many phonons alone, into one final structure, and is the coefficient over √(3kT/m), with the density-of-states mass. It leaves out capture through excited or hydrogen-like states, other vibrations, Auger capture and light, so a real one can be far larger. The carrier is taken to be in its band, though many oxides trap holes by themselves. A host's atom between the sites, with an empty site beside it, has sometimes just swung aside by about 1 Å, with its bonds whole. A small v is a vacancy.", "notes_with_values_in_HSE06_unless_they_name_another_method": ["Some of these results are doubtful; see the notes after them."], "band_gap_eV": {"HSE06": 3.14, "DD-r²SCAN": 3.5, "HISS": 3.68, "r²SCAN": 2.61}, "level_above_valence_band_eV": {"HSE06": 1.13, "DD-r²SCAN": 1.31, "HISS": 1.48, "r²SCAN": 0.82}, "distance_between_the_minima_u½Å": {"HSE06": 1.14, "DD-r²SCAN": 1.2, "HISS": 1.31, "r²SCAN": 1.03}, "longest_move_of_an_atom_Å": {"HSE06": 0.25, "DD-r²SCAN": 0.26, "HISS": 0.29, "r²SCAN": 0.22}, "part_of_each_relaxation_energy_from_ions_beyond_the_cell_eV": 0.09, "states": [{"charge": -1, "net_spin_μB": 1, "structure_in_HSE06": "One Be lies on a 4-fold site of Si, with 4 C at 1.82 to 2.30 Å.", "relaxation_is_a_rough_one_from_an_extended_curve_in": "r²SCAN", "relaxation_energy_eV": {"HSE06": 0.5, "DD-r²SCAN": 0.55, "HISS": 0.73, "r²SCAN": 0.35}, "phonon_energy_meV": {"HSE06": 54, "DD-r²SCAN": 54, "HISS": 56, "r²SCAN": 50}, "Huang_Rhys_factor": {"HSE06": 8.4, "DD-r²SCAN": 9.2, "HISS": 12.0, "r²SCAN": 5.9}}, {"charge": -2, "net_spin_μB": 0, "structure_in_HSE06": "One Be lies on a 4-fold site of Si, with 4 C at 1.90 to 1.91 Å.", "relaxation_energy_eV": {"HSE06": 0.73, "DD-r²SCAN": 0.79, "HISS": 0.9, "r²SCAN": 0.63}, "phonon_energy_meV": {"HSE06": 74, "DD-r²SCAN": 74, "HISS": 74, "r²SCAN": 74}, "Huang_Rhys_factor": {"HSE06": 9.4, "DD-r²SCAN": 10.0, "HISS": 12.0, "r²SCAN": 8.0}}], "electron_capture": {"reaction": "Be_Si(-1) + e⁻ → Be_Si(-2)", "centre": "repulsive", "energy_released_eV": {"HSE06": 2.01, "DD-r²SCAN": 2.19, "HISS": 2.2, "r²SCAN": 1.79}, "Marcus's_barrier_eV": {"HSE06": 0.79, "DD-r²SCAN": 0.87, "HISS": 0.59, "r²SCAN": 0.87}, "emitted_light_eV": {"HSE06": 1.28, "DD-r²SCAN": 1.4, "HISS": 1.31, "r²SCAN": 1.16}, "its_width_at_0_K_eV": {"HSE06": 0.53, "DD-r²SCAN": 0.54, "HISS": 0.55, "r²SCAN": 0.52}, "absorbed_light_that_frees_the_carrier_eV": {"HSE06": 2.51, "DD-r²SCAN": 2.74, "HISS": 2.93}, "direct_multiphonon_cross_section_at_300_K_cm²": {"HSE06": 5.6e-22, "DD-r²SCAN": 1.2e-22, "HISS": 5e-22, "r²SCAN": 2.2e-21}, "its_range_among_the_hybrids_in_decades": 0.7, "in_HSE06": {"coupling_eV_per_u½Å": 0.039, "coupling_taken_at": "Be_Si(-1)", "Sommerfeld_factor_at_300_K": 0.014, "coefficient_at_300_K_cm³_per_s": 1.1e-14, "cross_section_cm²": {"150 K": 5.7e-23, "450 K": 3.6e-21}, "its_activation_energy_near_300_K_eV": 0.11}}, "hole_capture": {"reaction": "Be_Si(-2) + h⁺ → Be_Si(-1)", "centre": "attractive", "energy_released_eV": {"HSE06": 1.13, "DD-r²SCAN": 1.31, "HISS": 1.48, "r²SCAN": 0.82}, "barrier_rests_on_an_extended_curve_in": "HSE06, DD-r²SCAN, HISS and r²SCAN", "barrier_on_the_curves_eV": {"r²SCAN": "0.1 to 0.3, by where the extension begins"}, "Marcus's_barrier_eV": {"HSE06": 0.11, "DD-r²SCAN": 0.15, "HISS": 0.14, "r²SCAN": 0.06}, "emitted_light_eV": {"HSE06": 0.63, "DD-r²SCAN": 0.76, "HISS": 0.75}, "its_width_at_0_K_eV": {"HISS": 0.45}, "absorbed_light_that_frees_the_carrier_eV": {"HSE06": 1.86, "DD-r²SCAN": 2.1, "HISS": 2.37, "r²SCAN": 1.45}, "doubts_on_the_cross_section": "A value over 2.6e-14 cm² passes what s-wave scattering allows at 300 K, so it only shows that the capture is very fast.", "direct_multiphonon_cross_section_at_300_K_cm²": {"HSE06": 9.2e-14, "DD-r²SCAN": 2.9e-14, "HISS": 3.1e-14}, "its_range_among_the_hybrids_in_decades": 0.5, "in_HSE06": {"coupling_eV_per_u½Å": 0.15, "coupling_taken_at": "Be_Si(-1)", "Sommerfeld_factor_at_300_K": 27.0, "coefficient_at_300_K_cm³_per_s": 8.4e-07, "cross_section_cm²": {"150 K": 1.6e-13, "450 K": 7.9e-14}, "its_activation_energy_near_300_K_eV": -0.01}}, "agreement_between_methods": {"the_level_lies": {"in the gap's lower half": "HSE06, DD-r²SCAN, HISS and r²SCAN"}, "the_lower_barrier_on_the_curves_is": {"the hole's": "HSE06, DD-r²SCAN and HISS"}, "the_electron's_capture_is": {"inverted": "HSE06, DD-r²SCAN, HISS and r²SCAN"}, "the_hole's_capture_is": {"inverted": "HSE06, DD-r²SCAN, HISS and r²SCAN"}, "range_of_λ_among_the_hybrids_as_percent_of_its_mean": 28}, "atoms_in_HSE06": {"orbital_that_takes_the_carrier": "By Löwdin's projections at x = 0.5 and one k-point, which can make like atoms differ, it has 49% on C4 (mostly p), and 7% on the half of the atoms that is furthest from the defect.", "bonds_and_near_distances_that_change_most_Å_from_-1_to_-2": ["C4–Be1 2.299 → 1.899", "C3–Be1 1.827 → 1.911", "C1–Be1 1.821 → 1.901", "C2–Be1 1.822 → 1.899", "C1–Si2 1.858 → 1.835", "Si1–C2 1.857 → 1.835"], "columns": "atom | place at x = 0, in Å from the defect's middle | move to x = 1, in Å | moments at x = 0 and 1, in μB | Bader charges likewise", "nearest_atoms": ["Be1 | 0.00 0.00 0.00 | -0.20 0.12 -0.08 | 0.05 0.00 | 1.65 1.65", "C1 | 1.34 1.01 -0.72 | 0.01 0.00 0.00 | 0.03 0.00 | -2.87 -2.87", "C2 | -0.21 -1.66 -0.72 | 0.01 -0.01 0.00 | 0.03 0.00 | -2.87 -2.88", "C3 | -0.20 0.12 1.81 | 0.00 0.00 0.01 | 0.03 0.00 | -2.88 -2.87", "C4 | -1.88 1.08 -0.77 | 0.12 -0.07 0.05 | 0.47 0.00 | -2.35 -2.88", "Si1 | 1.31 -2.53 -0.09 | -0.01 0.01 0.00 | 0.01 0.00 | 2.84 2.85", "Si2 | 2.85 0.13 -0.10 | -0.01 0.00 0.00 | 0.01 0.00 | 2.84 2.85", "Si3 | -1.73 1.00 -2.62 | -0.01 0.00 0.07 | 0.04 0.00 | 2.87 2.86"]}, "curves_in_HSE06": {"columns": "x | Q in u½Å | the cell's energy in eV above its own minimum, of Be_Si(-1) | of Be_Si(-2). Brackets mark a point that the curve leaves out, as one charge's electrons are changing their state there or before it, and a dash one that wasn't obtained.", "points": ["-2.34 | -2.66 | 2.599 | 5.312", "-1.73 | -1.96 | 1.403 | 3.739", "-1.14 | -1.30 | 0.607 | 2.462", "-0.57 | -0.64 | 0.146 | 1.424", "0.00 | 0.00 | 0.000 | 0.645", "0.25 | 0.28 | 0.028 | 0.384", "0.50 | 0.57 | 0.109 | 0.182", "0.75 | 0.85 | 0.241 | 0.049", "1.00 | 1.14 | (0.410) | 0.000", "1.43 | 1.63 | (0.541) | 0.187", "1.75 | 1.99 | (0.952) | 0.654", "2.04 | 2.32 | (1.702) | 1.462", "2.30 | 2.62 | (2.857) | 2.675"]}, "host_crystal": {"primitive_cell_Å": ["3.0779 0.0000 0.0000", "-1.5390 2.6655 0.0000", "0.0000 0.0000 10.0772"], "supercell_matrix": [[0, 4, 0], [2, -1, -1], [-5, -2, 0]], "nearest_image_Å": 12.3, "means_over_directions_in_r²SCAN": {"optical_permittivity": 6.64, "static_permittivity": 10.0, "mean_longitudinal_optical_phonon_meV": 121}, "masses_of_one_band_and_valley_in_HSE06": {"electron": {"density_of_states": 0.35, "harmonic_mean": 0.34}, "hole": {"density_of_states": 1.6, "harmonic_mean": 0.68}}}, "notes_on_the_results": {"notes_with_values_in_HSE06_unless_they_name_another_method": ["In HSE06 and DD-r²SCAN the carrier changes its orbital on the defect between the minima. The curves keep to one orbital, so barriers beyond that change are less sure."]}, "run_times": ["HSE06 relaxation and search for lower electronic states in our DFT code, 3 runs (160 atoms): 19 to 29 s each on one H200.", "HSE06 in our DFT code: both charges' relaxations, the points of both curves, and the searches for lower electronic states (160 atoms): 177 s on one H200.", "HSE06 relaxation of the perfect supercell, and band edges in the primitive cell, in our DFT code (160 atoms): 12 s on one H200.", "HSE06 electron–phonon couplings with the band edges in our DFT code (160 atoms): 85 s on one H200.", "DD-r²SCAN in our DFT code: both charges' relaxations, the points of both curves, and the searches for lower electronic states (160 atoms): 240 s on one H200.", "DD-r²SCAN relaxation of the perfect supercell, and band edges in the primitive cell, in our DFT code (160 atoms): 15 s on one H100.", "HISS in our DFT code: both charges' relaxations, the points of both curves, and the searches for lower electronic states (160 atoms): 214 s on one H200.", "HISS relaxation of the perfect supercell, and band edges in the primitive cell, in our DFT code (160 atoms): 33 s on one H200.", "r²SCAN in our DFT code: both charges' relaxations, the points of both curves, and the searches for lower electronic states (160 atoms): 695 s on 32 vCPUs (AMD EPYC).", "r²SCAN relaxation of the perfect supercell, and band edges in the primitive cell, in our DFT code (160 atoms): 17 s on 32 vCPUs (AMD EPYC)."]}